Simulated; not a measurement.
{"formula": "K3SeF", "space_group": "Pm-3m", "property": "spin–orbit splittings at the band edges", "method": {"name": "r²SCAN with spin–orbit coupling", "program": "dft", "known_error": "In our tests on 11 semiconductors with no atom heavier than tellurium, r²SCAN's split-off energies were typically 5% under the measured ones (in Carrier and Wei, arXiv:cond-mat/0403409), while its gaps are usually too narrow, and its spin splittings have had only one test against measurement (Sakano et al., arXiv:1205.3005)."}, "notes": ["The bands, and so the gap, were made self-consistent with spin–orbit coupling, with no atom moved.", "The crystal has an inversion, which with time reversal keeps every level twofold, so no band's spins are split.", "The remaining notes are on the crystal's structure and ground state.", "The gap in r²SCAN+rVV10 is typically 20 to 30% too narrow, by our tests."], "values": {"r²SCAN_gap_without_the_coupling_eV": 3.05, "r²SCAN_gap_with_the_coupling_eV": 2.95, "valence_top_at": "Γ", "conduction_bottom_at": "Γ", "valence_split_off_energy_eV": 0.32, "valence_spin_splitting_meV": 0, "valence_spin_splitting_coefficient_α_eV_Å": 0, "conduction_spin_splitting_meV": 0, "conduction_spin_splitting_coefficient_α_eV_Å": 0}, "structure": {"cell": {"a": 5.055}, "sites": [["K", "3c", 0, 0.5, 0.5], ["Se", "1a", 0, 0, 0], ["F", "1b", 0.5, 0.5, 0.5]], "relaxed_in": "r²SCAN+rVV10", "starting_structure": "a calculated one from the Alexandria database"}, "ground_state": {"method": "r²SCAN+rVV10", "program": "dft", "energy_above_hull_meV_per_atom": 0, "magnetic_order": "none"}, "notes_on_the_results": {"notes": ["Without the coupling, the valence edge at Γ is a threefold level. With it, the edge there is fourfold, counting spins, and a twofold level lies 317 meV lower, which is the split-off energy.", "Without the coupling, the conduction edge isn't a threefold level that lies clear of the other bands, so it gets no split-off energy."]}, "run_times": {"this_property": ["r²SCAN single point, 2 runs (5 atoms): 3 s (5×5×5 k-mesh) and 4 s (500 k-points) on 4 vCPUs (Intel Xeon).", "r²SCAN single point with band energies, 2 runs (5 atoms, 5×5×5 k-mesh): 3 s (bands at 2 k-points) and 5 s (bands at 36 k-points) on 4 vCPUs (Intel Xeon).", "r²SCAN+SOC single point with band energies (5 atoms, 5×5×5 k-mesh, with a search for the band edges over many further k-points): 10 s on 16 vCPUs (Intel Xeon).", "Together these used 3.7 vCPU-minutes."]}}